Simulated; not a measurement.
{"formula": "EuTa2O6", "space_group": "Pnma", "property": "effective masses", "method": {"name": "r²SCAN without spin–orbit coupling or phonons, as the bare bands' conductivity masses, averaged over each edge's carriers at 300 K", "program": "The DFT code and BoltzTraP2 26.3.1", "known_error": "We have no test on magnets or on bands as narrow as its holes', whose masses depend strongly on the functional, and whose real carriers often hop as small polarons."}, "notes": ["A carrier's mass is the harmonic mean over directions.", "The distance to the next band is the least at one k-point, among the states within 0.1 eV of the edge.", "Spin–orbit coupling on its heavy atoms can change the masses markedly.", "The moments are held in their order, which a real crystal may have lost at 300 K. Another order, even of nearly the same energy, can halve or double a heavy mass.", "Values are capped at 50 mₑ. A heavier mass is only rough, and the interpolation's noise can make it far too light.", "r²SCAN puts europium's filled 4f states too high, so the holes here may be theirs where a real crystal's aren't.", "Coordinates of k are in the reciprocal axes of the conventional cell.", "The remaining notes are on the crystal's structure and ground state.", "r²SCAN can make the volume of a compound of divalent Eu 5% too small.", "r²SCAN puts europium's filled 4f states too high, so the real gap may be much wider than r²SCAN's.", "The ground state's band edges weren't searched for again with spin–orbit coupling, so its gap with that may be too wide. The ground state's two gaps alone don't show whether spin–orbit coupling has inverted the bands.", "r²SCAN can choose the wrong magnetic order, or give one to a crystal that really has none."], "caution": "Some of these results are doubtful; see the notes after them.", "values": {"electron_mass_mₑ": 2.1, "electron_masses_by_direction_mₑ": {"along b": 0.97, "along a": 3.2, "along c": 13}, "electron_density_of_states_mass_mₑ": 4.1, "effective_density_of_conduction_states_at_300_K_per_cm3": 2.1e+20, "conduction_bottom_at": "Γ", "distance_to_the_next_conduction_band_of_its_spin_eV": 0.0, "hole_mass_mₑ": 25, "hole_masses_by_direction_mₑ": {"along b": 11, "along a": "over 50", "along c": "over 50"}, "hole_density_of_states_mass_mₑ": 26, "effective_density_of_valence_states_at_300_K_per_cm3": 3.3e+21, "valence_top_at": "near k = (0, 0.37, 0)", "distance_to_the_next_valence_band_of_its_spin_eV": 0.0}, "structure": {"cell": {"a": 11.095, "b": 7.63, "c": 5.518}, "sites": [["Eu", "4c", 0.0425, 0.25, 0.0431], ["Ta", "8d", 0.1417, 0.5038, 0.54], ["O", "4c", 0.1458, 0.25, 0.4612], ["O", "4c", 0.3732, 0.25, 0.1428], ["O", "8d", 0.0238, 0.5373, 0.2774], ["O", "8d", 0.2122, 0.0518, 0.8665]], "relaxed_in": "r²SCAN", "starting_structure": "a measured one from the Crystallography Open Database"}, "ground_state": {"method": "r²SCAN", "program": "dft", "energy_above_hull_meV_per_atom": 0, "magnetic_order": "antiferromagnetic"}, "notes_on_the_results": {"notes": ["Holes, whose edge lies at a point near k = (0, 0.37, 0): 10.6 mₑ along b, 69 along a and 100 along c, with a harmonic mean of 25.2. Their density-of-states mass, with all bands and valleys, is 26.0 mₑ. At the edge's own wavevector, the next band of its spin lies 0.03 eV lower. Among the states within 0.1 eV of the edge, that vertical distance falls to zero.", "HSE06 puts the valence top at Γ, so the holes' masses may differ from these.", "The gap of these bands, 0.12 eV, is well under HSE06's, 0.92, so their edges may be other states than the real ones, or have other shapes."]}, "run_times": {"this_property": ["r²SCAN single point with band energies, 7 runs (36 atoms, 96 k-points, spin-polarised): from 51 s (bands at 1 k-point) to 8.1 min (bands at 320 k-points) on 16 vCPUs (AMD EPYC), summing to 28 min.", "BoltzTraP2, band interpolation and Boltzmann transport (36 atoms, 36 bands, 449 irreducible k-points): 18 s on 4 vCPUs (Intel Xeon).", "Together these used 7.4 vCPU-hours."]}}